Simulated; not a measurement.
{"formula": "Y2CuO4", "space_group": "Cmce", "property": "magnetic ground state among collinear orders", "method": {"name": "r²SCAN", "program": "dft", "known_error": "On insulators without a U in our tests, it told rightly whether a magnet has a net moment or is an antiferromagnet in 124 of 135, missed measured ordered moments by 0.4 μB on average, and gave an order to 9 of 22 that really have none. Its competing phases and elements may have used one too. Put on one zero, their energies agreed within 0.13 meV per atom in nine of ten, but about one magnetic run in fifty ended in another state."}, "notes": ["The moments are spins alone, and a site's is that within a sphere whose radius is about 0.4 of its atom's shortest bond."], "caution": "Some of these results are doubtful; see the notes after them.", "structure": {"cell": {"a": 11.765, "b": 5.454, "c": 5.451}, "sites": [["Y", "8d", 0.3467, 0, 0], ["Cu", "4a", 0, 0, 0], ["O", "8e", 0.25, 0.2416, 0.25], ["O", "8f", 0, 0.2058, 0.7064]], "relaxed_in": "r²SCAN", "starting_structure": "a calculated one from the Materials Project"}, "values": {"magnetic_order": "antiferromagnetic", "kind_of_order_is_decided_in_this_method": true, "net_moment_μB_per_formula_unit": 0.0, "site_moments_μB": {"Cu": [0.5, -0.5]}, "list_of_orders": [{"order": "the ground state's order (spins opposed in all of the Cu–Cu pairs at 3.85 Å, none at 5.45 Å and half at 6.47 Å)", "energy_meV_per_magnetic_atom": -78}, {"order": "spins opposed in half of the Cu–Cu pairs at 3.85 Å, half at 5.45 Å and half at 6.47 Å", "energy_meV_per_magnetic_atom": -24}, {"order": "spins opposed in half of the Cu–Cu pairs at 3.85 Å, half at 5.45 Å and 3/4 at 6.47 Å", "energy_meV_per_magnetic_atom": -18.9}, {"order": "spins opposed in half of the Cu–Cu pairs at 3.85 Å, half at 5.45 Å and 1/4 at 6.47 Å", "energy_meV_per_magnetic_atom": -18.9}, {"order": "parallel spins (0.1 μB on Cu)", "energy_meV_per_magnetic_atom": 0}]}, "ground_state": {"method": "r²SCAN", "program": "dft", "energy_above_hull_meV_per_atom": 19}, "notes_on_the_results": {"notes": ["By their coarse meshes of k-points, the list's energies can be several meV off.", "In a separate calculation of its elastic constants at 0 K, a strain lowered the structure's energy, so it came out mechanically unstable. These values are for it undistorted.", "An estimate puts this formula's other structure higher. It rests on a stored DFT result in the DFT code's r²SCAN+rVV10, shifted by a fit to the scale of the DFT code's r²SCAN. Only the shift depends on a structure that a learned potential relaxed.", "Spins are opposed in all of the Cu–Cu pairs at 3.86 Å and in none at 5.45 Å. The spins form alternating (001) layers, 2.7 Å apart. The pairs that O bridges at over 140° are Cu–O–Cu at 3.86 Å (160°), all opposed.", "This is the lowest state found from nine collinear starts. The list's distances and energies, per Cu, are from rougher runs with fewer k-points, on the structure relaxed from parallel spins. With the two compared states relaxed and with the full k-points, this state lies 86 meV per Cu below parallel spins. The list leaves out further states, from +21 up. In the list, the state at 0 is a metal.", "Without a U, the gap in r²SCAN of a compound with moments on an open d shell can be several times too narrow."]}}